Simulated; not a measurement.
{"formula": "KCN", "space_group": "R3m", "property": "effective masses", "method": {"name": "r²SCAN without spin–orbit coupling or phonons, as the bare bands' conductivity masses, averaged over each edge's carriers at 300 K", "program": "The DFT code and BoltzTraP2 26.3.1", "known_error": "We have no test on bands as narrow as its holes', whose masses depend strongly on the functional, and whose real carriers often hop as small polarons, while in our tests the electrons' masses of 12 semiconductors were 8% off HSE06's."}, "notes": ["A carrier's mass is the harmonic mean over directions.", "The distance to the next band is the least at one k-point, among the states within 0.1 eV of the edge.", "Coordinates of k are in the reciprocal axes of the conventional cell.", "The remaining notes are on the crystal's structure and ground state.", "The gap in r²SCAN is typically 20 to 30% too narrow, by our tests."], "values": {"electron_mass_mₑ": 1.0, "electron_masses_by_direction_mₑ": {"in the ab plane": 1.2, "along c": 0.81}, "electron_density_of_states_mass_mₑ": 1.7, "effective_density_of_conduction_states_at_300_K_per_cm3": 5.8e+19, "conduction_bottom_at": "Γ", "distance_to_the_next_conduction_band_eV": 0.0, "hole_mass_mₑ": 3.3, "hole_masses_by_direction_mₑ": {"in the ab plane": 8.3, "along c": 1.5}, "hole_density_of_states_mass_mₑ": 5.3, "effective_density_of_valence_states_at_300_K_per_cm3": 3.1e+20, "valence_top_at": "zone-boundary point k = (0, 0, 1.5)", "distance_to_the_next_valence_band_eV": 1.89}, "structure": {"cell": {"a": 5.321, "c": 7.08}, "sites": [["K", "3a", 0, 0, 0], ["C", "3a", 0, 0, 0.4315], ["N", "3a", 0, 0, 0.5967]], "relaxed_in": "r²SCAN", "starting_structure": "a calculated one from the Materials Project"}, "ground_state": {"method": "r²SCAN", "program": "dft", "energy_above_hull_meV_per_atom": 150, "magnetic_order": "none"}, "notes_on_the_results": {"notes": ["Two bands meet at the conduction bottom, to within 5 meV.", "The remaining notes are on the crystal's structure and ground state.", "The crystal's relaxation began in space group Cm with 3 atoms in the primitive cell, and ended within 0.03 Å of the higher symmetry of space group R3m.", "Another structure of this formula, one from the Materials Project in space group Cc, lies 27 meV per atom below the crystal."]}, "run_times": {"this_property": ["r²SCAN single point with band energies, 5 runs (3 atoms, 144 k-points): from 6 s (bands at 320 k-points) to 11 s (bands at 257 k-points) on 4 vCPUs (AMD EPYC), summing to 40 s.", "BoltzTraP2, band interpolation and Boltzmann transport (3 atoms, 3 bands, 766 irreducible k-points): 20 s on 4 vCPUs (Intel Xeon).", "Together these used 4.0 vCPU-minutes."]}}